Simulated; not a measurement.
{"formula": "Ir2S3", "space_group": "Pbcn", "property": "elastic stiffness", "method": {"name": "r²SCAN, from the stresses under strains of about 1% with the atoms relaxed, at 0 K", "program": "dft", "known_error": "In our tests of r²SCAN on semiconductors and insulators without moments, the bulk modulus was typically 6% from the measured one (167 crystals), and the shear modulus 4%, mostly too high (57)."}, "notes": ["The constants are the independent ones, in Voigt's notation, with x along a and y in the plane of a and b.", "The first three moduli are a polycrystal's, as Hill's means of Reuss's and Voigt's bounds, and they give the sound speeds and the Debye temperature. The hydrostatic bulk modulus is a single crystal's, in the limit of zero pressure. The minimum conductivity is Cahill's estimate of what vibrations alone would carry in the same solid fully disordered, at high temperature, and isn't the crystal's.", "An elastically stable crystal can still have unstable vibrations.", "The values leave out spin–orbit coupling."], "values": {"bulk_modulus_GPa": 191, "shear_modulus_GPa": 107, "young_modulus_GPa": 270, "poisson_ratio": 0.26, "elastically_stable": true, "elastic_constants_GPa": {"C11": 348, "C12": 104, "C13": 96.9, "C22": 335, "C23": 151, "C33": 330, "C44": 139, "C55": 86.0, "C66": 97.7}, "density_g_per_cm3": 10.1, "hydrostatic_bulk_modulus_GPa": 191, "bulk_modulus_bounds_GPa": [191, 191], "shear_modulus_bounds_GPa": [105, 109], "universal_anisotropy_index": 0.19, "bulk_over_shear_modulus": 1.79, "young_moduli_along_x_y_z_GPa": [306, 255, 254], "linear_compressibilities_along_x_y_z_per_TPa": [1.91, 1.61, 1.73], "longitudinal_sound_speed_km_per_s": 5.74, "transverse_sound_speed_km_per_s": 3.25, "mean_sound_speed_km_per_s": 3.61, "debye_temperature_K": 429, "minimum_lattice_thermal_conductivity_W_per_m_K": 1.1}, "measured": ["Measured: density 10.2 g/cm³ (orthorhombic, 298 K).", "Measured: density 10.2 g/cm³."], "structure": {"cell": {"a": 8.502, "b": 6.027, "c": 6.167}, "sites": [["Ir", "8d", 0.1078, 0.2493, 0.0297], ["S", "4c", 0, 0.5452, 0.25], ["S", "8d", 0.1502, 0.1093, 0.391]], "relaxed_in": "r²SCAN", "starting_structure": "a calculated one from the Materials Project"}, "ground_state": {"method": "r²SCAN", "program": "dft", "energy_above_hull_meV_per_atom": 0, "magnetic_order": "none"}, "notes_on_the_results": {"notes": ["The remaining notes are on the crystal's structure and ground state.", "At its size, the gap in r²SCAN is typically 20 to 40% too narrow, by our tests, and can be under half the real one."]}, "run_times": {"this_property": ["r²SCAN relaxation in a fixed cell for the elastic constants, 6 runs (20 atoms, 72 k-points): from 14 s (4 steps) to 18 s (5 steps) on 16 vCPUs (AMD EPYC), summing to 91 s."]}}